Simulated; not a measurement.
{"formula": "CaLa2Ni6Pt3", "space_group": "R-3m", "property": "Bader charges", "method": {"name": "r²SCAN, with Bader's analysis of the density", "program": "our DFT code", "known_error": "In our tests on over 100 crystals, our DFT code's and VASP's mean charges of an element differed by 0.01 e in the median, and by about 0.3 e at most, in perchlorates, where our DFT code's match a calculation with all the electrons."}, "notes": ["Sites are numbered by element in the order of the structure's list, and are given only where an element's atoms differ by 0.05 e or more.", "A Bader charge is not an oxidation state: in a salt it's usually smaller, and in an alloy it also counts how the atoms share the space.", "Our own script averages the atoms' charges, and gives any maximum of the density on a bond between two like atoms of a non-metal or metalloid to those atoms.", "Electrons between the atoms, as in an electride, count as an atom's unless the density has a maximum there.", "The values leave out spin–orbit coupling."], "caution": "The crystal's structure or ground state is in some doubt; see the notes after the results.", "structure": {"cell": {"a": 5.116, "c": 25.773}, "sites": [["Ca", "3a", 0, 0, 0], ["La", "6c", 0, 0, 0.1345], ["Ni", "18h", 0.1655, 0.8345, 0.2523], ["Pt", "3b", 0, 0, 0.5], ["Pt", "6c", 0, 0, 0.3321]], "relaxed_in": "r²SCAN", "starting_structure": "a calculated one from the Open Quantum Materials Database"}, "values": {"mean_charges_e": {"Ca": 1.39, "La": 1.32, "Ni": -0.21, "Pt": -0.92}, "charges_of_unlike_sites_e": {"Pt1": -1.2, "Pt2": -0.79}, "mean_basin_volumes_Å3": {"Ca": 12.3, "La": 19.8, "Ni": 13.7, "Pt": 20.3}}, "ground_state": {"method": "r²SCAN", "program": "our DFT code", "energy_above_hull_meV_per_atom": 120, "magnetic_order": "ferromagnetic", "kind_of_order_is_decided_in_this_method": false}, "notes_on_the_results": {"notes": ["The remaining notes are on the crystal's structure and ground state.", "The magnetic order is undecided, since the lowest states are too close to rank with confidence. DFT often gives a metal weak moments that the real one lacks, so this one's may not be real."]}, "run_times": {"this_property": ["Our DFT code, r²SCAN single point with Bader charges (12 atoms, 512 k-points, spin-polarised): 54 s on 16 vCPUs (Intel Xeon)."]}}